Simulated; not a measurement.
{"formula": "Zr4NiGa", "space_group": "I422", "property": "Bader charges", "method": {"name": "r²SCAN, with Bader's analysis of the density", "program": "our DFT code", "known_error": "In our tests on over 100 crystals, our DFT code's and VASP's mean charges of an element differed by 0.01 e in the median, and by about 0.3 e at most, in perchlorates, where our DFT code's match a calculation with all the electrons."}, "notes": ["A Bader charge is not an oxidation state: in a salt it's usually smaller, and in an alloy it also counts how the atoms share the space.", "Our own script averages the atoms' charges, and gives any maximum of the density on a bond between two like atoms of a non-metal or metalloid to those atoms.", "Electrons between the atoms, as in an electride, count as an atom's unless the density has a maximum there."], "caution": "The crystal's structure or ground state is in some doubt; see the notes after the results.", "structure": {"cell": {"a": 6.713, "c": 5.14}, "sites": [["Zr", "8j", 0.3421, 0.8421, 0.25], ["Ni", "2a", 0, 0, 0], ["Ga", "2b", 0, 0, 0.5]], "relaxed_in": "r²SCAN", "starting_structure": "a calculated one from the Alexandria database"}, "values": {"mean_charges_e": {"Zr": 0.72, "Ni": -1.4, "Ga": -1.47}, "mean_basin_volumes_Å3": {"Zr": 19.0, "Ni": 19.0, "Ga": 20.8}}, "ground_state": {"method": "r²SCAN", "program": "our DFT code", "energy_above_hull_meV_per_atom": 41, "magnetic_order": "none"}, "notes_on_the_results": {"notes": ["The remaining notes are on the crystal's structure and ground state.", "Another structure of this formula, one from Alexandria in space group P4/mcc, lies 13 meV per atom below the crystal."]}, "run_times": {"this_property": ["Our DFT code, r²SCAN single point with Bader charges (6 atoms, 768 k-points): 27 s on 4 vCPUs (AMD EPYC)."]}}